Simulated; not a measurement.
{"formula": "Na2CeInSe4", "space_group": "P2/m", "property": "relaxed structure and formation energy", "method": {"name": "r²SCAN+rVV10", "program": "dft"}, "notes": ["A learned potential took the relaxation's first steps, and DFT finished it. No distortion of lower symmetry was looked for, except any that an order of spins or orbitals brings, so the crystal may be unstable against one.", "The hull is built from a list of measured and predicted phases of these elements, in the same method. Most of those were relaxed by a learned potential and then loosely by DFT, which in a few left the potential's cell as it was.", "The states at the Fermi level are averaged over about 0.1 eV.", "A label such as Na1 counts that element's sites, in the structure's order.", "The formation energy is relative to bcc Na, fcc Ce, fcc In and trigonal Se.", "Our list of phases has no other structure of this formula, so none was compared.", "r²SCAN leaves the 4f electron of trivalent Ce at the Fermi level, which can make an insulator a metal. A partly filled 4f shell has several states in r²SCAN, and a calculation can end in one that is up to 0.1 eV per atom above the lowest.", "r²SCAN+rVV10 can give a metal moments that are too large, or that the real one lacks, and can choose the wrong order.", "The moment on Ce is the spin alone, without the orbital moment, which opposes the spin and is usually larger."], "caution": "Some of these results are doubtful; see the notes after them.", "values": {"formation_energy_eV_per_atom": -1.44, "energy_above_hull_meV_per_atom": 40, "cohesive_energy_eV_per_atom": 3.95, "band_gap_eV": 0.0, "states_at_fermi_level_per_eV_per_atom": 0.32, "unenhanced_sommerfeld_coefficient_mJ_per_K2_per_mol_of_atoms": 0.76, "density_g_per_cm3": 5.01, "volume_Å3_per_atom": 25.57, "magnetic_order": "ferromagnetic", "kind_of_order_is_decided_in_this_method": false, "net_moment_μB_per_formula_unit": 0.95, "dimensions_of_bonding": 3, "is_polar": false, "nearest_neighbours_Å": {"In–Se": 2.81, "Ce–Se": 2.93, "Na–Se": 2.95}, "neighbours": {"Na1": "6 Se (2 at 3.05 and 4 at 3.08 Å) [NaSe₆ octahedron, angles 84 to 96°]", "Na2": "6 Se (2 at 2.95 and 4 at 2.96 Å) [NaSe₆ octahedron, angles 84 to 96°]", "Ce": "6 Se (4 at 2.93 and 2 at 2.97 Å) [CeSe₆ octahedron, angles 87 to 93°]", "In": "6 Se (4 at 2.81 and 2 at 2.86 Å) [InSe₆ octahedron, angles 86 to 94°]", "Se1": "1 In at 2.86 Å, 2 Ce at 2.93 Å and 3 Na (2 at 2.96 and 1 at 3.05 Å)", "Se2": "2 In at 2.81 Å, 3 Na (1 at 2.95 and 2 at 3.08 Å) and 1 Ce at 2.97 Å"}, "lowest_mixture_of_other_formulas": [{"formula": "NaCeSe2", "space_group": "R-3m", "share_of_atoms": 0.5, "formation_energy_eV_per_atom": -1.948, "structure_is_from": "the Materials Project"}, {"formula": "NaInSe2", "space_group": "R-3m", "share_of_atoms": 0.5, "formation_energy_eV_per_atom": -1.013, "structure_is_from": "the Materials Project"}], "energy_above_that_mixture_meV_per_atom": 40}, "structure": {"cell": {"a": 7.144, "b": 4.129, "c": 7.347, "beta": 109.25}, "sites": [["Na", "1a", 0, 0, 0], ["Na", "1e", 0.5, 0.5, 0], ["Ce", "1f", 0, 0.5, 0.5], ["In", "1g", 0.5, 0, 0.5], ["Se", "2m", 0.2568, 0, 0.7403], ["Se", "2n", 0.2736, 0.5, 0.2713]], "relaxed_in": "r²SCAN+rVV10", "before_relaxation": {"source": "a calculated one from the Alexandria database", "space_group": "P2/m", "cell": {"a": 7.246, "b": 4.175, "c": 7.434, "beta": 109.11}, "sites": [["Na", "1a", 0, 0, 0], ["Na", "1e", 0.5, 0.5, 0], ["Ce", "1f", 0, 0.5, 0.5], ["In", "1g", 0.5, 0, 0.5], ["Se", "2m", 0.2475, 0, 0.7354], ["Se", "2n", 0.2665, 0.5, 0.2736]]}}, "notes_on_the_results": {"notes": ["Another state ties with parallel spins, which are shown by convention.", "Through its 6 Se, Na1 shares edges with 6 Na, 4 Ce and 2 In, and corners with 6 In. Through its 6 Se, Na2 shares edges with 6 Na, 2 Ce and 4 In, and corners with 6 Ce. Through its 6 Se, Ce shares edges with 6 Na, 2 Ce and 4 In, and corners with 6 Na. Through its 6 Se, In shares edges with 6 Na, 4 Ce and 2 In, and corners with 6 Na.", "The magnetic order is undecided, since the lowest states are too close to rank with confidence."], "on_the_method": {"known_error": "On compounds with a large volume per atom in our tests, it missed measured formation enthalpies by 0.06 eV per atom and volumes by 1.7% on average. Its competing phases and elements may have used any of our builds. Put on one zero, their energies agreed within 0.13 meV per atom in nine of ten, but about one magnetic run in fifty ended in another state."}}, "run_times": {"relaxation_and_ground_state": ["The learned potential PET-MAD, first guess at the structure, which DFT may not use (8 atoms): 12 s on 4 vCPUs (Intel Xeon).", "r²SCAN+rVV10 single point (8 atoms, 48 k-points, spin-polarised): 73 s on 4 vCPUs (Intel Xeon).", "r²SCAN+rVV10 single point, 15 runs (spin-polarised): from 13 s (8 atoms, 144 k-points, light settings) to 1.8 min (16 atoms, 216 k-points) on 16 vCPUs, summing to 9.4 min.", "r²SCAN+rVV10 relaxation (8 atoms, 200 k-points, spin-polarised, 6 steps): 1.8 min on 16 vCPUs (Intel Xeon).", "r²SCAN+rVV10 single point (8 atoms, 144 k-points, light settings): 11 s on 4 vCPUs (Intel Xeon).", "r²SCAN+rVV10 single point with band energies (8 atoms, 432 k-points, bands at 324 k-points, spin-polarised): 2.6 min on 16 vCPUs (Intel Xeon).", "Together these used 3.8 vCPU-hours."]}}